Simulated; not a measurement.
{"formula": "Zr3SnO4F6", "space_group": "Fm-3m", "property": "refractive index and optical absorption", "method": {"name": "r²SCAN by independent particles, moved to HSE06's gap, without excitons, local fields, phonons or spin–orbit coupling", "program": "dft", "known_error": "In our tests on 54 crystals with direct gaps over 1.2 eV, it missed the refractive index measured below the gap by 3% on average, while Abbe numbers were about a quarter too high, and absorption near the edge was often only half the measured."}, "notes": ["The onsets share the error of HSE06's gap. In our tests on 31 oxides and halides of Zn, Cd, Ga, In, Ge, Sn or Sb, HSE06's gap was nearly always narrower than the measured one, by 0.55 eV on average.", "The remaining notes are on the crystal's structure and ground state.", "The gap in r²SCAN is typically 20 to 30% too narrow, by our tests."], "values": {"refractive_index_at_long_wavelengths": 2.01, "electronic_permittivity": 4.06, "refractive_index_at_589_nm": 2.06, "abbe_number": 29, "onset_of_direct_absorption_at_1_per_μm_eV": 4.14, "onset_above_band_gap_eV": 0.83, "onset_of_direct_absorption_at_10_per_μm_eV": 4.57, "direct_absorption_at_589_nm_per_μm": 0, "efficiency_of_an_ideal_solar_cell_0.5_μm_thick_by_direct_absorption_percent": 0.0}, "structure": {"cell": {"a": 10.917}, "sites": [["Zr", "24e", 0.2764, 0, 0], ["Sn", "8c", 0.25, 0.25, 0.25], ["O", "32f", 0.3831, 0.3831, 0.3831], ["F", "48h", 0, 0.1639, 0.1639]], "relaxed_in": "r²SCAN", "starting_structure": "a guess, made by putting other elements into another crystal's structure, and relaxing or resizing it with learned potentials"}, "ground_state": {"method": "r²SCAN", "program": "dft", "energy_above_hull_meV_per_atom": 0, "magnetic_order": "none"}, "notes_on_the_results": {"notes": ["Every transition is moved up by 0.78 eV, which makes the least direct gap 4.07 eV, as in HSE06. The band gap in HSE06 is 3.30 eV, and without phonons nothing is absorbed between the two.", "The transition across r²SCAN's least direct gap, at X, is forbidden or nearly so: its Kane energy 2|p|²/m is under 0.01 eV. The first transition at that point whose mean Kane energy is 1 eV or more lies 0.91 eV higher.", "Up to 11 eV, the mean ε₂, smoothed, has peaks of 1.8 at 5.0 eV, 4.7 at 6.9 eV, 5.6 at 8.0 eV and 7.6 at 9.3 eV."]}, "run_times": {"this_property": ["HSE06 single point with band energies, 2 runs (28 atoms, 3×3×3 k-mesh): 34 s (bands at 3 k-points) and 34 s (bands at 1 k-point) on 16 vCPUs (AMD EPYC).", "r²SCAN single point with independent-particle optics, 2 runs (28 atoms, 4×4×4 k-mesh): 20 s (1 k-point for the optics, 72 empty bands) and 7.4 min (105 empty bands) on 4 vCPUs (AMD EPYC).", "Together these used 49 vCPU-minutes."]}}